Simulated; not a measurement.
{"formula": "CaY2Au4Al", "space_group": "R-3m", "property": "Mössbauer parameters", "of": {"nucleus": "197Au"}, "method": {"name": "r²SCAN", "program": "dft", "known_error": "Those of linear gold(I) were 11 to 38% too small, and those of square-planar gold(III) up to 1.9 mm/s off, most of all where the measured one is near zero."}, "notes": ["Spin–orbit coupling is left out, which can move the gradients at and beside Au. In our tests it moved some heavy elements' by next to nothing, and Bi's in Bi₂Se₃ by over half.", "The line was fitted to shifts from −1.47 to +2.45 mm/s, so one outside that range may be further off."], "caution": "Some of these results are doubtful; see the notes after them.", "structure": {"cell": {"a": 4.925, "c": 24.443}, "sites": [["Ca", "3a", 0, 0, 0], ["Y", "6c", 0, 0, 0.2453], ["Au", "6c", 0, 0, 0.1241], ["Au", "6c", 0, 0, 0.3881], ["Al", "3b", 0, 0, 0.5]], "relaxed_in": "r²SCAN", "starting_structure": "a calculated one from the Alexandria database"}, "values": {"sites": {"Au1": {"isomer_shift_mm_per_s": null, "quadrupole_splitting_mm_per_s": 0.36, "Vzz_1e21_V_per_m2": 3.37, "asymmetry": 0, "Vzz_axis": "along c (along its bonds to Ca and Y)"}, "Au2": {"isomer_shift_mm_per_s": null, "quadrupole_splitting_mm_per_s": -1.99, "Vzz_1e21_V_per_m2": -18.7, "asymmetry": 0, "Vzz_axis": "along c (towards a neighbouring Al)"}}}, "ground_state": {"method": "r²SCAN", "program": "dft", "energy_above_hull_meV_per_atom": 92, "magnetic_order": "none"}, "notes_on_the_results": {"notes": ["The parameters are for atoms at rest. Velocities are for the γ ray of 77.3 keV. The splitting has the sign of eQVzz, for the ground level's tabulated quadrupole moment Q of +547 mb (Stone, IAEA, INDC(NDS)-0833, 2021). A site's number counts its element's sites in the structure's order.", "At Au1 the isomer shift comes out as +5.18 mm/s.", "At Au1, a coarser mesh of k-points changes the quadrupole splitting by 0.03 mm/s.", "At Au2 the isomer shift comes out as +6.35 mm/s.", "By Löwdin's projections in the DFT code, Au1's d orbitals hold 9.60 electrons, and dxy + dx²−y² − (dxz + dyz)/2 − dz² is 0.00, with z along the axis of Vzz; Au2's d orbitals hold 9.63 electrons, and dxy + dx²−y² − (dxz + dyz)/2 − dz² is 0.00, with z along the axis of Vzz. These counts move charge from anions to cations, so they compare only between sites with like neighbours, and to about 0.03 electron. A positive imbalance makes Vzz more positive, but uneven p orbitals, which aren't counted, often outweigh it.", "The isomer shift is against a source in Pt, from the density at the nucleus by a straight line that is fitted to the measured shifts of 12 sites. It misses those by nearly a fifth of their range, so the shift isn't given as a value."]}, "run_times": {"this_property": ["r²SCAN single point with electric field gradients (8 atoms, 2,704 k-points): 57 s on 4 vCPUs (Intel Xeon).", "r²SCAN single point with electric field gradients on a coarser k-mesh as a check (8 atoms, 1,323 k-points): 83 s on 4 vCPUs (Intel Xeon).", "r²SCAN single point (8 atoms, 500 k-points): 26 s on 4 vCPUs (Intel Xeon).", "Together these used 11 vCPU-minutes."]}}